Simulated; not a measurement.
{"formula": "MgFe2PdO6", "space_group": "R3", "property": "piezoelectric response", "method": {"name": "r²SCAN+U (U = 2.5 eV on Fe), from the Berry phases and stresses of strained cells, the Born charges and the vibrations at Γ, at 0 K, with those charges from Berry phases, and with the electronic permittivity in HSE06, in its magnetic order", "program": "dft", "known_error": "In our tests of r²SCAN on three crystals like wurtzite, d₃₃ was 2 to 20% from the measured one, and a soft crystal's coefficients, or those whose electrons' and atoms' parts largely cancel, can be much further off; none of those tests was on a magnet."}, "notes": ["Perturbation theory here doesn't take r²SCAN with spin, so the electronic permittivity, on which k² and g rest in part, is HSE06's. In our tests HSE06's electronic permittivity was 5% below the measured one in MnO, and 7 to 25% below PBEsol+U's in four oxides.", "The coefficients are the independent ones of one domain, in Voigt's notation, with x along a and y in the plane of a and b. e is for a held strain, and d for a free crystal. Both change sign in the inverted crystal.", "The remaining notes are on the crystal's structure and ground state.", "In our tests on oxides, the gap in r²SCAN with a U missed measured ones by 0.5 eV on average, and was about as often too wide as too narrow.", "r²SCAN+U can choose the wrong magnetic order, or give one to a crystal that really has none."], "values": {"largest_longitudinal_e_C_per_m2": 0.29, "largest_longitudinal_d_pC_per_N": 2.2, "largest_shear_d_pC_per_N": 3.3, "size_of_hydrostatic_d_pC_per_N": 0.2, "largest_longitudinal_g_mV_m_per_N": 15.1, "largest_thickness_coupling_k2_percent": 0.2, "largest_shear_thickness_coupling_k2_percent": 0.6, "largest_clamped_film_e31f_C_per_m2": 0.43, "largest_harvesting_figure_GPa": 1.3, "e_C_per_m2": {"e11": -0.21, "e14": -0.03, "e15": 0.0, "e22": 0.02, "e31": -0.27, "e33": 0.29}, "d_pC_per_N": {"d11": -1.3, "d14": -0.3, "d15": 0.3, "d22": 0.1, "d31": -1.2, "d33": 2.2}, "elastic_constants_GPa": {"C11": 326, "C12": 152, "C13": 142, "C33": 289, "C44": 99.0, "C14": 2.2, "C15": 12.1}}, "structure": {"cell": {"a": 5.089, "c": 13.796}, "sites": [["Mg", "3a", 0, 0, 0], ["Fe", "3a", 0, 0, 0.2067], ["Fe", "3a", 0, 0, 0.493], ["Pd", "3a", 0, 0, 0.6968], ["O", "9b", 0.03, 0.3561, 0.7712], ["O", "9b", 0.0375, 0.6759, 0.2694]], "relaxed_in": "r²SCAN+U (U = 2.5 eV on Fe)", "starting_structure": "a calculated one, made by putting other elements into a structure from the Materials Project or the Crystallography Open Database and relaxing it with the learned potential PET-OMat"}, "ground_state": {"method": "r²SCAN+U", "program": "dft", "energy_above_hull_meV_per_atom": 34, "magnetic_order": "antiferromagnetic"}, "notes_on_the_results": {"notes": ["The longitudinal e is largest in size along c, at +0.29 C/m². Of that, +0.08 comes from the electrons with the atoms held, and +0.21 from the atoms' shifts, to which the vibration at 259 cm⁻¹ (31% Fe, 30% Pd, 26% Mg and 14% O, by kinetic energy) gives +0.55.", "A plate's most nearly longitudinal thickness vibration has a coupling k² of up to 0.2%, with the plate's normal along c. Along it, the static permittivity with the cell held is 16.2, and the stiffness against stretching is 289 GPa. A shear thickness vibration's k² is up to 0.6%, with the normal along (x, y, z) = (−0.35, 0.54, 0.76). Its motion is along (x, y, z) = (0.43, −0.57, 0.70), with an e of 0.28 C/m² in size and a stiffness at zero field of 83.8 GPa. The static permittivity along that normal is 16.0.", "In a film that its substrate holds in the plane, the transverse coefficient e₃₁,f, which is the charge on its faces for a stretch in the plane, is up to 0.43 C/m² in size, with the film's normal along (x, y, z) = (−0.22, 0.00, 0.97). With that normal, e₃₁,f is −0.43 C/m² for a stretch along (x, y, z) = (−0.04, 1.00, −0.01), against −0.32 for one across that. Of the −0.43, −0.15 comes from the electrons with the atoms held, and −0.28 from the atoms' shifts, to which the vibration at 259 cm⁻¹ (31% Fe, 30% Pd, 26% Mg and 14% O, by kinetic energy) gives −0.53. The harvesting figure e₃₁,f²/ε is up to 1.3 GPa, with the normal along (x, y, z) = (−0.22, 0.00, 0.97), where the film's relative permittivity is 16.2.", "In size, the largest longitudinal d is 2.2 pC/N, along c. The largest voltage coefficient g of a plate with electrodes on its faces, which is d over the free crystal's permittivity, both along its normal, is 15.1 mV m/N, along c. The largest shear coefficient of any cut is 3.3 pC/N in size, with the field along (x, y, z) = (0.66, 0.00, 0.75), and the shear in a plane that contains the field. The hydrostatic coefficient, which is the polarisation that an equal pressure on all sides gives, is 0.2 pC/N in size. For a field along the polar axis, in whichever sense gives the larger result, the least of the three principal strain coefficients is −1.2 pC/N.", "For comparison, the crystal was relaxed again and calculated wholly in PBEsol, with a U of 3.5 eV on Fe. Its volume there is 0.4% smaller. Its gap on the k-mesh is then 1.19 eV. That gives a largest longitudinal e of 0.36 C/m² and d of 2.7 pC/N. That relaxation, and any run in PBEsol with phonons or Berry phases, count in this record's times, but not in its values."]}, "run_times": {"this_property": ["r²SCAN+U finite-difference Γ-point phonons with their ground state (20 atoms, 81 k-points, spin-polarised): 4.6 min on 16 vCPUs (Intel Xeon).", "r²SCAN+U single point with Berry-phase polarisation, 26 runs (20 atoms, spin-polarised): from 27 s (7×7×7 k-mesh) to 2.5 min (6×6×6 k-mesh) on 16 vCPUs, summing to 35 min.", "HSE06 single point (20 atoms, 25 k-points, spin-polarised): 37 s on 16 vCPUs (Intel Xeon).", "HSE06 DFPT permittivity and Born charges with their ground state (20 atoms, 25 k-points, further k-points of its own for the field's response, spin-polarised): 2.5 min on 32 vCPUs (Intel Xeon).", "PBEsol+U single point (20 atoms, 49 k-points, spin-polarised): 9 s on 4 vCPUs (AMD EPYC).", "PBEsol+U single point (20 atoms, 242 k-points, spin-polarised): 12 s on 16 vCPUs (AMD EPYC).", "PBEsol+U relaxation (20 atoms, 49 k-points, spin-polarised, 5 steps): 12 s on 16 vCPUs (AMD EPYC).", "PBEsol+U single point with band energies, 3 runs (20 atoms, 242 k-points, spin-polarised): from 14 s (bands at 15 k-points) to 20 s (bands at 48 k-points) on 16 vCPUs (AMD EPYC), summing to 53 s.", "PBEsol+U DFPT Γ-point phonons, permittivity and Born charges with their ground state (20 atoms, 108 k-points, further k-points of its own for the field's response, spin-polarised): 3.4 min on 16 vCPUs (Intel Xeon).", "PBEsol+U single point with Berry-phase polarisation, 5 runs (20 atoms, 7×7×7 k-mesh, spin-polarised): 18 to 65 s each on 16 vCPUs, summing to 3.8 min.", "Together these used 14 vCPU-hours."]}}